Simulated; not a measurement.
{"formula": "WMoS4", "space_group": "Cmm2", "property": "point defect", "of": {"defect": "F on S's site", "site": ["S", "4e", 0, 0.1233, 0.3318]}, "method": {"name": "r²SCAN+rVV10 supercell at one k-point, searched from several starting structures in PBEsol, corrected for its size, and set against HSE06's band edges", "program": "VASP 6.6.1, with our DFT code for the band edges and the permittivity, and pydefect 0.10.1 for the correction", "known_error": "Twenty donors' levels were 0.15 eV from measured ones on average, but the seven deeper than 0.1 eV were 0.4 off and the worst 1.4; formation energies were 0.5 eV off for Schottky and Frenkel pairs, nearly all in halides, and a like calculation of neutral oxygen vacancies was 0.8 eV off."}, "notes": ["Charges from +1 to −1 were calculated, in a supercell of 48 atoms whose images lie 9.6 Å apart. There, at one mean-value k-point, away from Γ, VASP relaxed eleven defect structures with PBEsol, and then, with r²SCAN+rVV10, the best at each charge that the defect held. A relaxation stops, often at its first step in the second functional, once it is predicted to gain under 4 meV more in the first or 8 meV in the second, and that gain is counted. One that runs out of steps may have up to 50 meV left. The size correction (after Kumagai and Oba) uses a static permittivity of 5.3 to 14.0 by axis. Of two sites it is on the one that is lowest at a charge of +1, by 0.07 eV in PBEsol. Its other charges were started only there, and on another site its levels may differ.", "F₂ is taken as no richer than at 1000 K and 1 bar, and all else is at 0 K."], "caution": "Some of these results are doubtful; see the notes after them.", "structure": {"cell": {"a": 3.179, "b": 12.644, "c": 5.488}, "sites": [["W", "2a", 0, 0, 0], ["Mo", "2b", 0, 0.5, 0.4978], ["S", "4e", 0, 0.1233, 0.3318], ["S", "4e", 0, 0.3769, 0.833]], "relaxed_in": "r²SCAN+rVV10", "starting_structure": "a calculated one from the Open Quantum Materials Database"}, "values": {"host_band_gap_eV": 1.53, "stable_charges": [1, 0, -1], "transition_levels": [{"charges": "+1/0", "above_valence_band_eV": 0.71, "below_conduction_band_eV": 0.82}, {"charges": "0/-1", "above_valence_band_eV": 1.34, "below_conduction_band_eV": 0.19}], "formation_energy_with_fermi_level_at_valence_band_top_eV": {"+1": 0.71, "0": 1.42, "-1": 2.77}, "formation_energy_with_fermi_level_in_mid_gap_eV": 1.42, "growth_for_these_energies": {"favours_the_defect": "most", "chemical_potentials_from_elements_at_0_K_eV": {"F": -3.4, "S": -1.38}, "in_equilibrium_with": ["elemental W", "solid WS₂ from the Materials Project", "solid MoF₃ from the Materials Project"]}, "unpaired_electrons": {"+1": 0, "0": 1, "-1": 0}, "capture_of_a_carrier": {"charge_before": 1, "captures": "electron", "zero_phonon_line_eV": 0.82, "relaxation_energy_eV": 0.26, "mean_phonon_energy_meV": 18, "huang_rhys_factor": 14.6, "classical_barrier_to_nonradiative_capture_eV": 0.3, "emission_peak_if_radiative_eV": 0.56, "emission_width_at_300_K_eV": 0.28}}, "ground_state": {"method": "r²SCAN+rVV10", "program": "our DFT code", "energy_above_hull_meV_per_atom": 3, "magnetic_order": "none"}, "notes_on_the_results": {"notes": ["Aligned by the mean electrostatic potential, HSE06's valence-band top lies 0.26 eV below r²SCAN+rVV10's, and its conduction-band bottom 0.19 eV above r²SCAN+rVV10's, whose gap is 1.08 eV with the supercell's settings. These values leave out spin–orbit coupling, which narrows the ground state's gap by 0.05 eV. Unless it is said below, a deep level stays put while those edges move, so its depth changes by that edge's shift.", "At a charge of +1, it has 1 W at 2.18 Å and 2 Mo at 2.23 Å, where S had 1 W at 2.40 Å and 2 Mo at 2.41 Å, and lies 0.3 Å off the site. At a charge of 0, with one unpaired electron and 72% of the atoms' spin on one Mo, it has 1 W at 2.13 Å and 1 Mo at 2.17 Å, where S had 1 W at 2.40 Å and 2 Mo at 2.41 Å (of which 1 Mo is now 2.67 Å away), and lies 0.4 Å off the site. At a charge of −1, it has 1 W at 2.14 Å and 1 Mo at 2.19 Å, where S had 1 W at 2.40 Å and 2 Mo at 2.41 Å (of which 1 Mo is now 2.94 Å away), and lies 0.5 Å off the site.", "These energies put the crystal 3 meV per atom above its competing phases of other formulas, which is within the functional's error, so it is taken as level with them, which narrows the chemical potentials' range or fixes them.", "At a charge of +1 the defect can capture an electron from the conduction-band bottom, which frees 0.82 eV. The atoms then move, by 2.4 amu^½ Å in mass-weighted distance, and give 0.26 eV to phonons, so the emission peaks at 0.56 eV. By the forces that set off that motion, the phonons' mean energy is 18 meV, and so the Huang–Rhys factor is 15. That makes the band 0.16 eV wide at half its height in the cold, and 0.28 eV at 300 K. The two states' parabolas cross 0.30 eV up, which is the classical barrier to capture without light. Any error in HSE06's gap passes into these energies. Stiff modes rule the phonons' mean energy, so the Huang–Rhys factor is a lower bound. In our tests in GaN, this method's emission peaks were 0.15 to 0.9 eV too low.", "The level (0/−1) lies inside r²SCAN's own conduction band, and would leave the gap if it moved with that edge to HSE06's. Only the nearest neighbours are listed, so longer bonds may be left out.", "The remaining notes are on the crystal's structure and ground state.", "At its size, the gap in r²SCAN+rVV10 is typically 20 to 40% too narrow, by our tests, and can be under half the real one."]}, "run_times": {"this_property": ["Our DFT code, r²SCAN single point, 2 runs (6 atoms): 5 s (120 k-points) and 9 s (360 k-points) on 4 vCPUs (AMD EPYC).", "Our DFT code, r²SCAN single point with band energies, 4 runs (6 atoms): from 6 s (120 k-points, bands at 35 k-points) to 8 s (162 k-points, bands at 4 k-points) on 4 vCPUs (AMD EPYC), summing to 30 s.", "Our DFT code, HSE06 single point with band energies (6 atoms, 162 k-points, bands at 3 k-points): 60 s on 16 vCPUs (AMD EPYC).", "Our DFT code, r²SCAN DFPT Γ-point phonons, permittivity and Born charges with their ground state (6 atoms, 160 k-points, further k-points of its own for the field's response): 25 s on 16 vCPUs (AMD EPYC).", "pydefect, finite-size charge corrections, 11 runs: 2 to 3 s each on 4 vCPUs (AMD EPYC), summing to 32 s.", "Its runs, timed or not, include those on the perfect crystal, and any on an element, but not those behind its hull of competing phases."]}}